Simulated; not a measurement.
{"formula": "CuZn3InS5", "space_group": "P1", "property": "point defect", "of": {"defect": "Cu on Zn's site", "site": ["Zn", "1a", 0.9903, 0.4022, 0.7944]}, "method": {"name": "DD-RSH-CAM supercell at one k-point, with the atoms held where r²SCAN left them after a search in PBEsol, and corrected for its size", "program": "VASP 6.6.1, with our DFT code for the band gap and the permittivities, and pydefect 0.10.1 for the correction"}, "notes": ["VASP then ran DD-RSH-CAM on five of the defect's structures and on the perfect cell, with the atoms held. Those are the states that were stable in r²SCAN or might become so, with any other spin that lay lowest in PBEsol but that neither of the two could hold, and the hybrid hasn't tested any other charge. The valence-band top is the perfect cell's highest level, moved by r²SCAN's step from its k-point to the true top, and the gap of 2.9 eV is DD-RSH-CAM's by our DFT code. DD-RSH-CAM's share of exact exchange falls from 100% at short range to 16% at long range, which is the inverse of the crystal's electronic permittivity, and is half way between at 0.4 Å. In our tests DD-RSH-CAM gives Cu₂O its measured gap, but makes those of CuCl, CuBr and CuI 0.5 to 0.8 eV too wide.", "Where Cu has a partly filled d or f shell, its levels are less sure, since its structures and spins come from semilocal functionals, and a hybrid too can misplace such a shell.", "Only the nearest neighbours are listed, so longer bonds may be left out.", "The remaining notes are on the crystal's structure and ground state.", "r²SCAN puts Cu's and Ag's filled d levels too high, so such a compound's gap is typically 0.6 to 1.1 eV too narrow, and can close."], "values": {"host_band_gap_eV": 2.89, "stable_charges": [0, -1], "further_charges_may_be_stable": true, "transition_levels": [{"charges": "0/-1", "above_valence_band_eV": 1.55, "below_conduction_band_eV": 1.34}]}, "structure": {"cell": {"a": 6.321, "b": 6.658, "c": 10.172, "alpha": 109.11, "beta": 90.02, "gamma": 89.97}, "sites": [["Cu", "1a", 0, 0, 0], ["Cu", "1a", 0.4993, 0.8712, 0.3973], ["Zn", "1a", 0.0033, 0.2028, 0.4015], ["Zn", "1a", 0.4972, 0.265, 0.2067], ["Zn", "1a", 0.496, 0.4629, 0.5892], ["Zn", "1a", 0.4987, 0.6697, 0.0017], ["Zn", "1a", 0.9903, 0.4022, 0.7944], ["Zn", "1a", 0.9972, 0.7995, 0.598], ["In", "1a", 0.499, 0.0616, 0.7994], ["In", "1a", 0.9978, 0.5984, 0.1997], ["S", "1a", 0.3627, 0.9988, 0.0099], ["S", "1a", 0.3657, 0.4143, 0.7971], ["S", "1a", 0.3674, 0.7907, 0.5868], ["S", "1a", 0.3694, 0.1957, 0.3999], ["S", "1a", 0.3907, 0.6001, 0.2006], ["S", "1a", 0.8624, 0.88, 0.4077], ["S", "1a", 0.8675, 0.2478, 0.1984], ["S", "1a", 0.8677, 0.6714, 0.9895], ["S", "1a", 0.8672, 0.4698, 0.5974], ["S", "1a", 0.8913, 0.0678, 0.8014]], "relaxed_in": "r²SCAN", "starting_structure": "a calculated one from the Materials Project"}, "ground_state": {"method": "r²SCAN", "program": "our DFT code", "energy_above_hull_meV_per_atom": 11, "magnetic_order": "none"}, "notes_on_the_results": {"notes": ["Charges from +1 to −3 were calculated, in a supercell of 80 atoms whose images lie 12.0 Å apart. There, at one mean-value k-point, away from Γ, VASP relaxed 19 defect structures with PBEsol, and then, with r²SCAN, the best at each charge that the defect held. A relaxation stops, often at its first step in the second functional, once it is predicted to gain under 4 meV more in the first or 8 meV in the second, and that gain is counted. One that runs out of steps may have up to 50 meV left. The size correction (after Kumagai and Oba) uses a static permittivity of 8.9 to 9.6 by axis. Of three sites it is on the one that is lowest at a charge of −1, by 0.11 and 0.20 eV in PBEsol. Its other charges were started only there, and on another site its levels may differ. Of the six sites that Zn has, only three were calculated.", "As the Fermi level rises through the gap, the defect's charge goes from 0 to −1. (0/−1) lies 1.55 eV above the valence-band top and 1.34 eV below the conduction-band bottom. No positive state was found to be stable in the gap (but no starting structure put a second hole into the first one's distortion).", "Counting from the valence-band top, the study from r²SCAN's energies, in HSE06's gap of 2.2 eV, has (0/−1) at 0.59 eV. That puts (0/−1) 1.59 eV below HSE06's conduction-band bottom. That study's energy at a charge of 0 isn't plain r²SCAN's, whose self-interaction tends to spread a carrier. The trapped hole's energy is taken from its orbital, as calculated in the same structure without that carrier.", "At a charge of −1, it has 4 S at 2.31 Å, where Zn had 4 S at 2.33 to 2.37 Å. At a charge of 0, with one unpaired electron and 91% of the atoms' spin on one Cu, it has 4 S at 2.29 to 2.37 Å, where Zn had 4 S at 2.33 to 2.37 Å.", "With self-interaction taken out, the study in r²SCAN traps a hole 0.59 eV from the valence-band top, at a charge of 0. Methods can differ by half an eV or more on such a carrier, even on one structure."], "on_the_method": {"known_error": "This sort of defect wasn't checked systematically, but donors' levels deeper than 0.1 eV were 0.4 eV from measured ones on average, and anion vacancies' 0.2 eV."}}, "run_times": {"this_property": ["Our DFT code, r²SCAN DFPT permittivity and Born charges with their ground state (20 atoms, 60 k-points, further k-points of its own for the field's response): 3.7 min on 16 vCPUs (AMD EPYC).", "Our DFT code, RPA@r²SCAN dielectric matrix at one q-point with its ground state (20 atoms, 2 k-points, 1,687 empty bands, 150 eV screening cutoff): 49 s on 16 vCPUs (Intel Xeon).", "Our DFT code, DD-RSH-CAM single point (20 atoms, 36 k-points): 4.5 min on 32 vCPUs (AMD EPYC).", "Our DFT code, r²SCAN single point (20 atoms, 24 k-points): 15 s on 4 vCPUs (AMD EPYC 9R45).", "Our DFT code, HSE06 single point (20 atoms, 36 k-points): 3.3 min on 32 vCPUs (AMD EPYC).", "Our DFT code, r²SCAN single point with band energies (20 atoms, 75 k-points, bands at 4 k-points): 21 s on 16 vCPUs (AMD EPYC).", "Our DFT code, r²SCAN DFPT Γ-point phonons, permittivity and Born charges with their ground state (20 atoms, 60 k-points, further k-points of its own for the field's response): 7.4 min on 16 vCPUs (AMD EPYC).", "pydefect, finite-size charge corrections, 31 runs: 1 to 3 s each on 4 vCPUs, summing to 60 s.", "Its runs, timed or not, include those on the perfect crystal, and the semilocal search for the defect's structures."]}}